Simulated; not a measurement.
{"fragment": "Zn(C2H5)2F", "formula": "ZnC4H10F", "face": "Ir(111)", "about": "Part of a network of reactions for the thermal atomic layer deposition of Ir on itself. The slab was cut from the crystal at rev-vdW-DF2's lattice (a = 3.859 Å), and is 11.1 Å thick, with its lowest 67% of atoms held. In rev-vdW-DF2's tests of this slab with Cl, CO and an adatom, a finer k-mesh than the energies' moved an energy of adsorption by up to 0.02 eV (1.0%), a wider cell (where the site was the same) by 0.05 eV (2.3%), and more held layers by 0.06 eV (2.9%), where the percentages are of those energies' mean size.", "method": "Plane-wave PAW DFT. rev-vdW-DF2 made the structures and vibrations, from starts that learned potentials proposed, and r²SCAN+rVV10, optB88-vdW and RPBE are single points on those structures. optB88-vdW is close kin to rev-vdW-DF2, so their agreement shows little, and RPBE has no dispersion, so it binds large fragments too weakly. A star marks what is adsorbed. Each fragment is alone in its cell on a clean face, where a film that grows is crowded and rough. Energies are electronic, with no zero-point energy unless they say so. The slab is Ir96, with its lowest 64 atoms held, in a cell of 1.03 nm² by 30 Å, with a dipole correction. Its k-mesh is 2×2 shifted for structures and 3×3 shifted for energies, which are extrapolated from a Gaussian smearing of 0.2 eV. Each energy had a search for lower electronic states. rev-vdW-DF2's also tested for a magnet, and the other methods have spin only where it found one. Free molecules and solids were relaxed in rev-vdW-DF2 too, in cells and meshes of their own, and each method has one cutoff for them and the slab. Atoms count as bonded within 1.22 times the sum of their covalent radii plus 0.1 Å, and hollows of different stacking aren't told apart. Wavenumbers are with the slab held still, so by the reduced mass the stretch of a bond to one of its atoms is too low, by up to about half where that atom is much the lighter.", "search": "The learned potential PET-MAD relaxed 112 starts, which were made by docking it at random sites. It then tried 96 changes to the lowest. Another learned potential relaxed 144 more starts. DFT relaxed 2 of the proposed structures.", "known_errors": ["Against 9 binding energies of H, O and small molecules on Ru, Rh and Ir, derived from measurements, the mean absolute error was 0.33 eV (29% of the mean size) in rev-vdW-DF2, 0.49 (43%) in r²SCAN+rVV10, 0.33 (29%) in optB88-vdW and 0.29 (25%) in RPBE. In rev-vdW-DF2, all of them were too strong. RPBE's error is mostly that of NH₃ and two alkanes, which it binds too weakly or not at all. In rev-vdW-DF2, 7 differences between them of over 0.2 eV (0.61 on average) were 25% off, and 100% had the right sign. So rev-vdW-DF2 missed our pass mark (0.2 eV and 25%, with differences under 50% off and 85% right in sign). Trends between faces are barely tested. No measured case had a halogen, a precursor or a large ligand, or was on Mo or a compound.", "In all 26 whole reactions that were checked against tabulated enthalpies (of metal halides, carbonyls and RuO₄), all four methods put the way from the gaseous precursor to the film too far uphill, by a mean 1.6 to 1.9 eV a molecule (47% to 57% of the mean size). Their spread doesn't show this error, and how it's shared among the steps is unknown.", "A random 75 early fragments were searched again, about three times as hard and from another seed. In rev-vdW-DF2 that found a state over 0.1 eV lower (3% of a mean formation energy) in 6 of them, by at most 0.8 eV. The larger ones among them had had about 50 to 65 starts on PET-MAD, where later ones have 112."], "first_starts_that_became_something_else_on_PET-MAD": {"Zn(C2H5)F* + C2H5*": 104, "ZnF* + 2 C2H5*": 6, "Zn(C2H5)F* + C2H4* + H*": 1}, "outcome": "No minimum was found in which it stays whole. In rev-vdW-DF2 the lowest of its starts relaxed to Zn(C2H5)F* + C2H5*.", "run_times": ["a search for a fragment's poses with the learned potential PET-MAD (112 atoms): 1,754 s on 16 vCPUs (Intel Xeon).", "relaxations with a learned potential, and not DFT (112 atoms): 34 s on one shared H100.", "rev-vdW-DF2 relaxation of a slab, 3 runs (96 to 112 atoms): 58 to 580 s each on 16 vCPUs (AMD EPYC).", "rev-vdW-DF2 single point on a slab, with a search for lower electronic states, 2 runs (96 atoms): 37 to 456 s each on 16 vCPUs (AMD EPYC).", "r²SCAN+rVV10 single point on a slab, with a search for lower electronic states (96 atoms): 276 s on 16 vCPUs (AMD EPYC).", "optB88-vdW single point on a slab, with a search for lower electronic states (96 atoms): 70 s on 16 vCPUs (AMD EPYC).", "RPBE single point on a slab, with a search for lower electronic states (96 atoms): 52 s on 16 vCPUs (AMD EPYC)."]}